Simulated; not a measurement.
{"formula": "Ti4NbZn", "space_group": "C2/m", "property": "magnetic ground state among collinear orders", "method": {"name": "r²SCAN", "program": "dft", "known_error": "On metals with no moment on V to Ni or in an f shell in our tests, it told rightly whether a magnet has a net moment or is an antiferromagnet in 4 of 7, gave moments to 7 of 18 that have no magnetic order, and made weak magnets' moments several times too large. Its competing phases and elements may have used any of our builds. Put on one zero, their energies agreed within 0.13 meV per atom in nine of ten, but about one magnetic run in fifty ended in another state."}, "notes": ["The moments are spins alone, and a site's is that within a sphere whose radius is about 0.4 of its atom's shortest bond.", "A label such as Ti1 counts that element's sites, in the structure's order."], "caution": "Some of these results are doubtful; see the notes after them.", "values": {"magnetic_order": "antiferromagnetic", "kind_of_order_is_decided_in_this_method": false, "net_moment_μB_per_formula_unit": 0.0, "site_moments_μB": {"Ti1": [0.05, -0.05], "Ti2": [0.38, -0.38], "Nb": [0.08, -0.08]}, "list_of_orders": [{"order": "the ground state's order (spins opposed in none of the Ti2–Ti2 pairs at 2.74 Å, all at 4.20 Å and none at 4.22 Å)", "energy_meV_per_magnetic_atom": -0.8}, {"order": "parallel spins", "energy_meV_per_magnetic_atom": 0}, {"order": "spins opposed in half of the Ti2–Ti2 pairs at 2.74 Å, half of the Ti1–Ti2 pairs at 2.88 Å, none of the Ti2–Ti2 pairs at 4.20 Å and none at 4.22 Å", "energy_meV_per_magnetic_atom": 3.8}]}, "structure": {"cell": {"a": 9.374, "b": 3.758, "c": 6.051, "beta": 110.52}, "sites": [["Ti", "4i", 0.3375, 0, 0.173], ["Ti", "4i", 0.3327, 0, 0.659], ["Nb", "2a", 0, 0, 0], ["Zn", "2c", 0, 0, 0.5]], "relaxed_in": "r²SCAN", "starting_structure": "a calculated one from the Alexandria database"}, "ground_state": {"method": "r²SCAN", "program": "dft", "energy_above_hull_meV_per_atom": 46}, "notes_on_the_results": {"notes": ["By their coarse meshes of k-points, the list's energies can be several meV off.", "The magnetic order is undecided, since the lowest states are too close to rank with confidence. One of them has a net moment of 0.5 μB per formula unit, and the values are for another. Spins are parallel out to 3.76 Å, and opposed in half of the Ti2–Ti2 pairs at 4.22 Å and in all at 5.05 Å. DFT often gives a metal weak moments that the real one lacks, so this one's may not be real.", "This is the lowest state found from 27 collinear starts. The list's distances and energies, per magnetic atom, are from rougher runs with fewer k-points, on the structure relaxed from parallel spins. With the two compared states relaxed and with the full k-points, this state lies 1.1 meV per magnetic atom below parallel spins. The list leaves out further states, from +4.4 up. The atoms that count as magnetic here are half of the Ti."]}}